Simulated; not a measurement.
{"series": "Core levels after adsorption of the hydrides of Ge, As, Se and Br on amorphous Al₂O₃ with 7.2 F per nm²", "what_changes": "the element", "about": "These values are gathered from the members' own records, and the series may have further members that aren't given here. A pair of members is compared in the methods that have both. The methods disagree on it if two put it in opposite orders, each by more than any stated margin, and it's otherwise too close to tell if one is within that margin. Signs are counted likewise. A percentage is null where the mean size is within the margin. Agreement between methods doesn't show that they're right.", "quantities": [{"quantity": "shift of the named atom's line from the free molecule's, in eV", "methods_and_checks": ["Plane-wave PAW DFT in VASP 6.6.1, as the difference of total energies with and without a core hole, corrected on a surface for the hole's periodic images. Each functional takes the same structure, which r²SCAN+rVV10 in our DFT code relaxed, mostly from a learned potential's proposal. Each element's binding energies are tied to one measured line, so the functionals' agreement on their size shows little, and it's their changes between members that test them. The runs have a frozen core, and on our test molecules r²SCAN's 2p shifts of Al, Si, P and S were on average 6 to 7% larger than all-electron PySCF's, by up to 0.6 eV, and some metals' were off by as large a share or more. A small shift whose initial- and final-state parts nearly cancel can be off by a larger one. A member with unlike atoms of an element gives the sort that its note names. Unless the quantity names an element, that atom can be of another element from one member to the next, as the one that binds comes first. Outside metals each face has its own zero, its vacuum level, so a change of binding energy between faces includes that of their potentials, and spectra wouldn't show it as it stands. Members can differ in their site and coverage, and their own records have the known errors."], "members": [{"member": "AsH3", "note": "3d5/2 of As in AsH3, bonded to 3 H, and to Al of the surface; counted from free AsH3's As bonded to 3 H; its sort is unchecked against measurements", "r²SCAN": 1.14, "HSE06": 1.19, "PBEsol": 1.07}, {"member": "HBr", "note": "3d5/2 of Br in HBr, bonded to H, and to Al of the surface; counted from free HBr's Br bonded to H; its sort is unchecked against measurements", "r²SCAN": -0.3, "HSE06": -0.25, "PBEsol": -0.37}], "agreement": {"margin": 0.1, "all methods": {"on_each_member's_sign": {"agree": 2, "disagree": 0}, "on_each_pair's_order": {"agree": 1, "disagree": 0}}, "HSE06 against r²SCAN": {"on_each_member's_sign": {"agree": 2, "disagree": 0}, "on_each_pair's_order": {"agree": 1, "disagree": 0}, "mean_difference": 0.05, "mean_absolute_difference_as_percent_of_the_mean_size": 6.9, "mean_absolute_difference_in_changes_between_members_as_percent_of_their_mean_size": 0.0}, "PBEsol against r²SCAN": {"on_each_member's_sign": {"agree": 2, "disagree": 0}, "on_each_pair's_order": {"agree": 1, "disagree": 0}, "mean_difference": -0.07, "mean_absolute_difference_as_percent_of_the_mean_size": 9.7, "mean_absolute_difference_in_changes_between_members_as_percent_of_their_mean_size": 0.0}}}, {"quantity": "shift from the substrate's own line, of a surface atom that the species has changed, in eV", "methods_and_checks": ["Plane-wave PAW DFT in VASP 6.6.1, as the difference of total energies with and without a core hole, corrected on a surface for the hole's periodic images. Each functional takes the same structure, which r²SCAN+rVV10 in our DFT code relaxed, mostly from a learned potential's proposal. Each element's binding energies are tied to one measured line, so the functionals' agreement on their size shows little, and it's their changes between members that test them. The runs have a frozen core, and on our test molecules r²SCAN's 2p shifts of Al, Si, P and S were on average 6 to 7% larger than all-electron PySCF's, by up to 0.6 eV, and some metals' were off by as large a share or more. A small shift whose initial- and final-state parts nearly cancel can be off by a larger one. A member with unlike atoms of an element gives the sort that its note names. Unless the quantity names an element, that atom can be of another element from one member to the next, as the one that binds comes first. Outside metals each face has its own zero, its vacuum level, so a change of binding energy between faces includes that of their potentials, and spectra wouldn't show it as it stands. Members can differ in their site and coverage, and their own records have the known errors."], "members": [{"member": "AsH3", "note": "2p3/2 of surface Al bonded to F and 4 O, and to As of the species; its sort is unchecked against measurements", "r²SCAN": 0.55, "HSE06": 0.52, "PBEsol": 0.49}, {"member": "HBr", "note": "2p3/2 of surface Al bonded to F and 4 O, and to Br of the species; its sort is unchecked against measurements", "r²SCAN": 0.66, "HSE06": 0.65, "PBEsol": 0.58}], "agreement": {"margin": 0.1, "all methods": {"on_each_member's_sign": {"agree": 2, "disagree": 0}, "on_each_pair's_order": {"agree": 0, "disagree": 0, "too_close_to_tell": 1}}, "HSE06 against r²SCAN": {"on_each_member's_sign": {"agree": 2, "disagree": 0}, "on_each_pair's_order": {"agree": 1, "disagree": 0}, "mean_difference": -0.02, "mean_absolute_difference_as_percent_of_the_mean_size": 3.3, "mean_absolute_difference_in_changes_between_members_as_percent_of_their_mean_size": 18.2}, "PBEsol against r²SCAN": {"on_each_member's_sign": {"agree": 2, "disagree": 0}, "on_each_pair's_order": {"agree": 0, "disagree": 0, "too_close_to_tell": 1}, "mean_difference": -0.07, "mean_absolute_difference_as_percent_of_the_mean_size": 11.6, "mean_absolute_difference_in_changes_between_members_as_percent_of_their_mean_size": 18.2}}}]}